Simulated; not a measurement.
{"formula": "CaAu2Zn2Ga2", "space_group": "R-3m", "property": "Bader charges", "method": {"name": "r²SCAN, with Bader's analysis of the density", "program": "our DFT code", "known_error": "In our tests on over 100 crystals, our DFT code's and VASP's mean charges of an element differed by 0.01 e in the median, and by about 0.3 e at most, in perchlorates, where our DFT code's match a calculation with all the electrons."}, "notes": ["A Bader charge is not an oxidation state: in a salt it's usually smaller, and in an alloy it also counts how the atoms share the space.", "Our own script averages the atoms' charges, and gives any maximum of the density on a bond between two like atoms of a non-metal or metalloid to those atoms.", "Electrons between the atoms, as in an electride, count as an atom's unless the density has a maximum there.", "The values leave out spin–orbit coupling."], "structure": {"cell": {"a": 4.362, "c": 24.504}, "sites": [["Ca", "3a", 0, 0, 0], ["Au", "6c", 0, 0, 0.2436], ["Zn", "6c", 0, 0, 0.1359], ["Ga", "6c", 0, 0, 0.4121]], "relaxed_in": "r²SCAN", "starting_structure": "a calculated one from the Alexandria database"}, "values": {"mean_charges_e": {"Ca": 1.43, "Au": -1.29, "Zn": 0.4, "Ga": 0.18}, "mean_basin_volumes_Å3": {"Ca": 14.1, "Au": 26.6, "Zn": 14.8, "Ga": 18.8}}, "ground_state": {"method": "r²SCAN", "program": "our DFT code", "energy_above_hull_meV_per_atom": 53, "magnetic_order": "none"}, "run_times": {"this_property": ["Our DFT code, r²SCAN single point with Bader charges (7 atoms, 722 k-points): 19 s on 4 vCPUs (AMD EPYC)."]}}